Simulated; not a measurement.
{"formula": "Ca5Pt3", "space_group": "I4/mcm", "property": "surface energy and work function", "of": {"face": "(1 1 0)", "terminations": ["Ca2Pt2, with 2 Ca at 1.66 Å beneath it as cut", "2 Ca, with Pt at 0.85 Å beneath it as cut"]}, "method": {"name": "r²SCAN on a slab", "program": "dft", "known_error": "In our r²SCAN tests, work functions were 0.2 eV too low on average and up to 0.7 (37 faces of 16 crystals), and five elements' mean surface energies within 21% of measurement; compounds' are untested."}, "notes": ["The surface stress is rough: in our test on one face of a metal, it went from 0.8 to 1.9 N/m with the mesh and the thickness.", "The cut breaks 20.8 Ca–Ca (3.32 to 3.74 Å) and 20.8 Ca–Pt (2.91 to 3.45 Å) bonds per nm², for the two new faces together.", "The slab's two sides differ, so its energy and stress are their means, and any pair of numbers is in the order of the terminations.", "The slab is bare and stoichiometric. A learned potential (PET-OMat) chose its cut and starting positions, from which r²SCAN relaxed it, with its middle held. A reconstruction may have been missed, and no other thickness was tried.", "The values leave out spin–orbit coupling."], "caution": "The crystal's structure or ground state is in some doubt; see the notes after the results.", "structure": {"cell": {"a": 11.405, "c": 5.957}, "sites": [["Ca", "4b", 0, 0.5, 0.25], ["Ca", "16k", 0.0833, 0.2107, 0], ["Pt", "4a", 0, 0, 0.25], ["Pt", "8h", 0.1553, 0.6553, 0]], "relaxed_in": "r²SCAN", "starting_structure": "a calculated one from the Materials Project", "slab": {"atoms": 32, "thickness_A": 16.1, "surface_cell": {"a": 5.96, "b": 8.6, "gamma": 69.7}}}, "values": {"mean_surface_energy_J_per_m2": 0.9, "work_function_eV": [3.32, 2.76], "mean_tensile_surface_stress_averaged_over_directions_N_per_m": 0.0, "outer_atoms_move_out_from_slab_middle_A": [{"Pt": -0.37, "Ca": -0.05}, {"Ca": -0.01}]}, "ground_state": {"method": "r²SCAN", "program": "dft", "energy_above_hull_meV_per_atom": 33, "magnetic_order": "none"}, "notes_on_the_results": {"notes": ["Another cut of this face gives 0.91 J/m², as the mean of its two sides.", "Another cut of this face gives 0.87 J/m².", "The remaining notes are on the crystal's structure and ground state.", "Another structure of this formula, one built by analogy with a form of Ca₅Zn₃, in space group I4/mcm too but with its atoms arranged differently, lies 26 meV per atom below the crystal."]}, "run_times": {"this_property": ["The learned potential PET-OMat, first guess at the structure, which DFT may not use (16 atoms): 10 s on 4 vCPUs (Intel Xeon).", "The learned potential PET-OMat, screening and relaxations of candidate slabs, 3 runs (at most 112 atoms): from 78 s (1 face) to 6.8 min (12 faces) on 16 vCPUs (AMD EPYC), summing to 9.8 min.", "r²SCAN relaxation in a fixed cell, 6 runs (cell with vacuum): from 40 s (32 atoms, 28 k-points, 4 steps) to 4.0 min (64 atoms, 20 k-points, 6 steps) on 16 vCPUs (AMD EPYC), summing to 11 min.", "r²SCAN single point, 11 runs: from 53 s (32 atoms, 50 k-points, cell with vacuum) to 2.8 min (64 atoms, 35 k-points, cell with vacuum) on 16 vCPUs (AMD EPYC), summing to 16 min.", "Together these used 9.9 vCPU-hours.", "These runs were for 6 cuts of its faces together."]}}